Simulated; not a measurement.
{"formula": "Rb4RhO4", "space_group": "I4/m", "property": "magnetic ground state among collinear orders", "method": {"name": "r²SCAN", "program": "dft", "known_error": "On insulators without a U in our tests, it told rightly whether a magnet has a net moment or is an antiferromagnet in 124 of 135, missed measured ordered moments by 0.4 μB on average, and gave an order to 9 of 22 that really have none. Its competing phases and elements may have used any of our builds. Put on one zero, their energies agreed within 0.13 meV per atom in nine of ten, but about one magnetic run in fifty ended in another state."}, "notes": ["The moments are spins alone, and a site's is that within a sphere whose radius is about 0.4 of its atom's shortest bond. That holds only a third to three quarters of a 4d or 5d ion's spin."], "caution": "Some of these results are doubtful; see the notes after them.", "values": {"magnetic_order": "antiferromagnetic", "kind_of_order_is_decided_in_this_method": true, "net_moment_μB_per_formula_unit": 0.0, "site_moments_μB": {"Rh": [1.33, -1.33], "O": [0.28, -0.28]}, "list_of_orders": [{"order": "the ground state's order (spins opposed in all of the Rh–Rh pairs at 4.22 Å and half at 7.40 Å)", "energy_meV_per_magnetic_atom": -10.8}, {"order": "parallel spins", "energy_meV_per_magnetic_atom": 0}, {"order": "spins opposed in none of the Rh–Rh pairs at 4.22 Å and half at 7.40 Å", "energy_meV_per_magnetic_atom": 0.1}, {"order": "spins opposed in none of the Rh–Rh pairs at 4.22 Å and all at 7.40 Å", "energy_meV_per_magnetic_atom": 0.2}]}, "structure": {"cell": {"a": 10.026, "c": 4.225}, "sites": [["Rb", "8h", 0.2474, 0.4027, 0], ["Rh", "2a", 0, 0, 0], ["O", "8h", 0.0769, 0.1751, 0]], "relaxed_in": "r²SCAN", "starting_structure": "a calculated one, made by putting other elements into a structure from the Materials Project or the Crystallography Open Database and relaxing it with the learned potential PET-OMat"}, "ground_state": {"method": "r²SCAN", "program": "dft", "energy_above_hull_meV_per_atom": 0}, "notes_on_the_results": {"notes": ["By their coarse meshes of k-points, the list's energies can be several meV off.", "Spins are opposed in all of the Rh–Rh pairs at 4.22 Å. The spins form alternating (101) layers, 3.9 Å apart.", "This is the lowest state found from five collinear starts. The list's distances and energies, per Rh, are from rougher runs with fewer k-points, on the structure relaxed from parallel spins. With the full k-points, and relaxed only where that promised a gain, this state lies 10.8 meV per Rh below parallel spins. Relaxing this order promised next to no gain, so its structure is the one to which the parallel start relaxed. The list leaves out the state without moments, which lies at +1058.", "Without a U, the gap in r²SCAN of a compound with moments on an open d shell can be several times too narrow.", "The ground state leaves out spin–orbit coupling, which is strong on Rh, and can change or remove the moments, and with them the order and any gap."]}}